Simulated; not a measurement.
{"formula": "MnPSe3", "space_group": "C2/m", "property": "one free layer's structure and bands, and the energy to peel it off the crystal", "method": {"name": "r²SCAN+rVV10, with HSE06 for the gap that is marked so", "program": "dft", "known_error": "Layers with moments or a Hubbard U are all but untested against measurement, and in our tests of r²SCAN+rVV10 on others its exfoliation energies lay within the wide scatter of measurements for three crystals and 35% under the one measurement for a fourth, the gaps of 11 monolayers were on average a fifth narrower than tunnelling spectra give on a substrate (which itself narrows them), and the ionisation energies of three dichalcogenides were within 0.15 eV of the usual values on a substrate, so that with the narrow gaps their affinities came out 0.4 to 0.6 eV too large, while wide-gap BN's ionisation energy was 1.5 eV too small. Those tests were all without HSE06."}, "notes": ["The layer's values leave out spin–orbit coupling.", "The free layer keeps the order of spins that it has within the crystal, and no other was tried.", "The layer was relaxed with about 14 Å of vacuum between its images, keeping its symmetry, and wasn't tested for distortions or unstable vibrations. Its cell is converged to about 0.3% by its stress, with any steps made between relaxations in fixed cells.", "The space group and the ground state are the bulk crystal's, as are the sizes of the errors in the later notes, though their warnings about the method hold for the layer too.", "The remaining notes are on the crystal's structure and ground state.", "Without a U, the gap in r²SCAN+rVV10 of a compound with moments on an open d shell can be several times too narrow.", "r²SCAN+rVV10 can choose the wrong magnetic order, or give one to a crystal that really has none."], "caution": "Some of these results are doubtful; see the notes after them.", "structure": {"free_layer": {"layer_group_in_its_standard_setting": "p-31m", "cell": {"a": 6.349, "b": 6.349, "gamma": 120.0}, "columns": ["element", "x", "y", "height_Å", "moment_within_its_sphere_μB"], "atoms": [["Mn", 0.3333, 0.6667, 0.0, -4.39], ["Mn", 0.6667, 0.3333, 0.0, 4.39], ["P", 0.0, 0.0, -1.111, 0.0], ["P", 0.0, 0.0, 1.111, 0.0], ["Se", 0.0, 0.3325, -1.7, 0.0], ["Se", 0.3325, 0.0, -1.7, 0.0], ["Se", 0.6675, 0.6675, -1.7, 0.0], ["Se", 0.0, 0.6675, 1.7, 0.0], ["Se", 0.3325, 0.3325, 1.7, 0.0], ["Se", 0.6675, 0.0, 1.7, 0.0]], "relaxed_in": "r²SCAN+rVV10"}, "bulk_crystal": {"cell": {"a": 6.347, "b": 11.002, "c": 7.074, "beta": 107.01}, "sites": [["Mn", "4g", 0, 0.1673, 0], ["P", "4i", 0.4463, 0, 0.8356], ["Se", "4i", 0.2483, 0, 0.2501], ["Se", "8j", 0.2483, 0.3336, 0.2515]], "relaxed_in": "r²SCAN+rVV10", "starting_structure": "a calculated one from the Open Quantum Materials Database"}}, "values": {"exfoliation_energy_meV_per_Å2": 16.4, "exfoliation_energy_meV_per_atom": 57, "exfoliation_energy_from_a_better_stacking_meV_per_Å2": 16.7, "layer_band_gap_eV": 1.69, "layer_gap_is_direct": null, "layer_least_direct_gap_eV": 1.71, "layer_least_direct_gap_at": "K", "layer_band_gap_hse06_eV": 2.49, "layer_ionisation_energy_eV": 5.78, "layer_electron_affinity_eV": 4.09, "layer_magnetic_order": "antiferromagnetic", "layer_thickness_between_outermost_nuclei_Å": 3.4, "layer_strain_when_freed_percent": 0.0, "layer_spacing_in_the_crystal_Å": 6.76, "shortest_contact_between_layers_Å": 3.96}, "ground_state": {"method": "r²SCAN+rVV10", "program": "dft", "energy_above_hull_meV_per_atom": 0, "magnetic_order": "antiferromagnetic"}, "notes_on_the_results": {"notes": ["By an estimate from runs of rigid layers, the crystal would gain 0.3 meV/Å² by sliding its layers to another stacking.", "The layer's gap comes out indirect, with its valence top at a point 0.3 of the way from Γ to K and its conduction bottom at K, but by under 0.1 eV, too little for the method to settle.", "In HSE06, by the DFT code, at the same positions and without spin–orbit coupling, the layer's gap is 2.49 eV. The crystal's gap in HSE06 is 2.26 eV.", "The shortest contact between the crystal's layers is P–Se, which may be partly a chemical bond, unlike those in the van der Waals crystals of our tests."]}, "run_times": {"this_property": ["r²SCAN+rVV10 single point, 6 runs (10 atoms, spin-polarised): from 18 s to 27 s (both of those: 16 k-points, cell with vacuum) on 4 vCPUs (AMD EPYC), summing to 2.3 min.", "r²SCAN+rVV10 single point, 3 runs (10 atoms, 4×4×4 k-mesh, spin-polarised): 9 to 13 s each on 16 vCPUs (AMD EPYC), summing to 35 s.", "r²SCAN+rVV10 relaxation in a fixed cell, 2 runs (10 atoms, 16 k-points, spin-polarised, cell with vacuum): 10 s (5 steps) and 11 s (4 steps) on 16 vCPUs (AMD EPYC).", "r²SCAN+rVV10 single point with band energies, 2 runs (10 atoms, 16 k-points, spin-polarised, cell with vacuum): 17 s (bands at 18 k-points) and 19 s (bands at 30 k-points) on 16 vCPUs (AMD EPYC).", "HSE06 single point with band energies, 2 runs (10 atoms, bands at 4 k-points, spin-polarised): 43 s (30 k-points) and 1.7 min (12 k-points, cell with vacuum) on 16 vCPUs (AMD EPYC).", "Together these used 72 vCPU-minutes."]}}